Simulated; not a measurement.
{"material": "GaN with Sc on 33.3% of the cation sites, stress-free", "series": ["GaN with n Sc on cation sites, in a cell of 48 formula units, stress-free: the number n changes", "GaN with 16 X on cation sites, in a cell of 48 formula units, stress-free: the element X changes", "GaN with 16 Sc on cation sites, in a cell of 48 formula units, stress-free: the dopants' arrangement changes"], "method": "Plane-wave PAW DFT in our DFT code, with static nuclei, in a neutral periodic cell of 48 formula units, Ga32Sc16N48. Structures were searched with the learned potential PET-MAD, which also proposed the steps, and relaxed on r²SCAN+rVV10's forces at the k-point (¼, ¼, ¼). Values in r²SCAN, PBEsol and LDA are each relaxed again in that functional, on its own lattice, and HSE06's are single points on the r²SCAN+rVV10 structures. Energies, gaps and charges are taken on four k-points that include Γ, after a search for lower electronic states, which also tries spin in the main method, and in the others if the gap is narrow. A gap is between the last filled and the first empty level there, a defect's included. The smooth cutoff is centred at 570 eV, or 510 eV in HSE06. The cell's size and c/a are free, and it keeps its hexagonal or cubic shape. The cations are in one fixed quasi-random arrangement. Coordinations are Hoppe's effective ones, with their weighted bond lengths. The layered structure is the wurtzite's own cell, relaxed with each column's mean buckling held at zero, so it needn't be a minimum. Rock salt and zinc blende have a quasi-random arrangement of their own. Two cells' levels are lined up by the mean electrostatic potential at their N atoms. There is no vibrational, surface or interface energy.", "known_errors": ["The checks against measurements give mean differences, for r²SCAN+rVV10 unless another method is named. Our marks were set beforehand. A value's is in brackets, and changes between compositions or stresses have to be within 50% of their size, with 80% going the right way.", "The lattice constant a, against AlScN and GaScN films: 0.8% off on 13 values (mark 1%); the changes are 31% off; 9 of 9 go the right way. This met our marks.", "The ratio c/a, against AlScN, AlBN, GaScN and ZnMgO films: 0.9% off on 20 values (mark 1.5%); the changes are 33% off; 12 of 12 go the right way. This met our marks.", "The HSE06 gap, against AlScN, AlBN, AlYN and ZnMgO films: 12% off on 13 values (mark 10%); the changes are 39% off; 7 of 8 go the right way. This missed our marks.", "The dopant's share past which rock salt is lower than wurtzite, against where it first appears in films: 33% off on 4 values (mark 25%). This missed our marks. It's 49% against 35 to 40% in AlScN, 37% against 58% in ZnMgO, and 19% against 30% in AlCrN.", "Other dopants weren't checked, nor the effects of vacancies or strain.", "VASP's r²SCAN+rVV10 differs by 1% on 7 energies (of 339 meV per formula unit on average).", "In undoped crystals, on 33 energies (of 350 meV per formula unit on average), the differences from the RPA are 3% for r²SCAN+rVV10, 5% for r²SCAN, 9% for PBEsol, 6% for LDA and 4% for HSE06.", "A doped cell's stress-free phases are searched twice, the second time harder. So a lower form may remain.", "Another quasi-random arrangement of the dopants changed 36 energies between phases by 5% on average, and 27 meV per formula unit at most."], "energy_over_the_wurtzite_phase_meV_per_formula_unit": {"layered hexagonal (held flat)": {"r²SCAN+rVV10": 199.7, "r²SCAN": 211.4, "PBEsol": 181.5, "LDA": 180.8, "HSE06": 209.0, "methods_agree_on_the_sign": "yes"}, "rock salt": {"r²SCAN+rVV10": 352.8, "r²SCAN": 409.2, "PBEsol": 330.5, "LDA": 321.0, "HSE06": 415.4, "methods_agree_on_the_sign": "yes"}, "zinc blende": {"r²SCAN+rVV10": 57.9, "r²SCAN": 57.3, "PBEsol": 52.8, "LDA": 53.4, "HSE06": 62.4, "methods_agree_on_the_sign": "yes"}}, "lowest_of_these": {"r²SCAN+rVV10": "wurtzite", "r²SCAN": "wurtzite", "PBEsol": "wurtzite", "LDA": "wurtzite", "HSE06": "wurtzite"}, "changes": {"from": "GaN, stress-free", "the layered hexagonal (held flat) phase's energy over the wurtzite phase's, in meV per formula unit": {"r²SCAN+rVV10": -290.5, "r²SCAN": -284.0, "PBEsol": -286.6, "LDA": -306.2, "HSE06": -280.7, "methods_agree_on_the_sign": "yes"}, "the rock salt phase's energy over the wurtzite phase's, in meV per formula unit": {"r²SCAN+rVV10": -538.5, "r²SCAN": -537.9, "PBEsol": -530.0, "LDA": -559.6, "HSE06": -539.7, "methods_agree_on_the_sign": "yes"}, "the zinc blende phase's energy over the wurtzite phase's, in meV per formula unit": {"r²SCAN+rVV10": 44.2, "r²SCAN": 43.3, "PBEsol": 41.2, "LDA": 42.6, "HSE06": 43.5, "methods_agree_on_the_sign": "yes"}, "the wurtzite phase's gap, in eV": {"r²SCAN+rVV10": 0.56, "r²SCAN": 0.58, "PBEsol": 0.6, "LDA": 0.55, "HSE06": 0.48, "methods_agree_on_the_sign": "yes"}, "the wurtzite phase's last filled and first empty levels, in eV": {"HSE06": [-0.65, -0.17]}}, "phases": {"wurtzite": {"search": "PET-MAD relaxed 51 starts, of which 51 kept this phase, and r²SCAN+rVV10 refined 2.", "r²SCAN+rVV10": {"a_A": 3.299, "c_A": 5.19, "c_over_a": 1.573, "mean_u": 0.3864, "least_and_most_buckling_of_a_column_A": [0.46, 0.65], "volume_per_cation_site_A3": 24.46, "by_element": {"Ga": {"coordination": 4.0, "bond_A": 1.96, "bader_charge_e": 1.64}, "Sc": {"coordination": 4.0, "bond_A": 2.076, "bader_charge_e": 1.89}, "N": {"coordination": 3.9, "bond_A": 1.991, "bader_charge_e": -1.73}}}, "r²SCAN": {"a_A": 3.304, "c_A": 5.208}, "PBEsol": {"a_A": 3.299, "c_A": 5.192}, "LDA": {"a_A": 3.27, "c_A": 5.142}, "gap_eV": {"r²SCAN+rVV10": 2.93, "r²SCAN": 2.94, "PBEsol": 2.49, "LDA": 2.68, "HSE06": 3.74}}, "layered hexagonal (held flat)": {"r²SCAN+rVV10": {"a_A": 3.451, "c_A": 4.541, "c_over_a": 1.316, "mean_u": 0.5, "least_and_most_buckling_of_a_column_A": [0.0, 0.0], "volume_per_cation_site_A3": 23.41, "by_element": {"Ga": {"coordination": 4.0, "bond_A": 1.999, "bader_charge_e": 1.68}, "Sc": {"coordination": 4.7, "bond_A": 2.124, "bader_charge_e": 1.9}, "N": {"coordination": 4.2, "bond_A": 2.038, "bader_charge_e": -1.75}}}, "r²SCAN": {"a_A": 3.454, "c_A": 4.564}, "PBEsol": {"a_A": 3.452, "c_A": 4.536}, "LDA": {"a_A": 3.423, "c_A": 4.488}, "gap_eV": {"r²SCAN+rVV10": 2.11, "r²SCAN": 2.1, "PBEsol": 1.68, "LDA": 1.88, "HSE06": 2.87}, "last_filled_and_first_empty_levels'_shifts_from_the_wurtzite_phase_eV": {"HSE06": [0.87, 0.0]}}, "rock salt": {"search": "PET-MAD relaxed 51 starts, of which 51 kept this phase, and r²SCAN+rVV10 refined 2.", "r²SCAN+rVV10": {"a_A": 4.315, "volume_per_cation_site_A3": 20.09, "by_element": {"Ga": {"coordination": 5.9, "bond_A": 2.133, "bader_charge_e": 1.7}, "Sc": {"coordination": 5.9, "bond_A": 2.194, "bader_charge_e": 1.92}, "N": {"coordination": 5.9, "bond_A": 2.152, "bader_charge_e": -1.78}}}, "r²SCAN": {"a_A": 4.324}, "PBEsol": {"a_A": 4.315}, "LDA": {"a_A": 4.277}, "gap_eV": {"r²SCAN+rVV10": 2.26, "r²SCAN": 2.27, "PBEsol": 1.82, "LDA": 1.78, "HSE06": 3.05}, "last_filled_and_first_empty_levels'_shifts_from_the_wurtzite_phase_eV": {"HSE06": [0.61, -0.07]}}, "zinc blende": {"search": "PET-MAD relaxed 51 starts, of which 51 kept this phase, and r²SCAN+rVV10 refined 2.", "r²SCAN+rVV10": {"a_A": 4.614, "volume_per_cation_site_A3": 24.56, "by_element": {"Ga": {"coordination": 4.0, "bond_A": 1.962, "bader_charge_e": 1.62}, "Sc": {"coordination": 4.0, "bond_A": 2.074, "bader_charge_e": 1.88}, "N": {"coordination": 3.9, "bond_A": 1.992, "bader_charge_e": -1.71}}}, "r²SCAN": {"a_A": 4.624}, "PBEsol": {"a_A": 4.614}, "LDA": {"a_A": 4.572}, "gap_eV": {"r²SCAN+rVV10": 2.97, "r²SCAN": 2.97, "PBEsol": 2.52, "LDA": 2.71, "HSE06": 3.79}, "last_filled_and_first_empty_levels'_shifts_from_the_wurtzite_phase_eV": {"HSE06": [-0.18, -0.12]}}}, "r²SCAN+rVV10_structure_of_the_wurtzite_phase": {"cell_A": [[9.897, 0.0, 0.0], [0.0, 11.429, 0.0], [0.0, 0.0, 10.381]], "fractional_positions": {"Ga": "0.9989 0.0081 0.0000; 0.1669 0.2451 0.0002; 0.9982 0.1615 0.2512; 0.9945 0.0052 0.5026; 0.1564 0.2532 0.5017; 0.9957 0.1695 0.7517; 0.1646 0.4145 0.7530; 0.9945 0.6693 0.2554; 0.1589 0.9218 0.2542; 0.9933 0.4963 0.5070; 0.9966 0.6682 0.7466; 0.1614 0.9201 0.7500; 0.3330 0.1680 0.2591; 0.5054 0.4095 0.2571; 0.5085 0.2485 0.5015; 0.3380 0.4969 0.0061; 0.5015 0.7478 0.9988; 0.5080 0.9189 0.2555; 0.5098 0.7501 0.5042; 0.5035 0.9137 0.7476; 0.8327 0.2474 0.0002; 0.6690 0.1620 0.2559; 0.6723 0.9982 0.5035; 0.8325 0.2489 0.5033; 0.6728 0.1649 0.7491; 0.8321 0.4144 0.7515; 0.6613 0.4986 0.9995; 0.8360 0.9193 0.2552; 0.6751 0.5012 0.5043; 0.8306 0.7507 0.5043; 0.6723 0.6684 0.7515; 0.8381 0.9205 0.7482", "Sc": "0.1617 0.4114 0.2418; 0.9976 0.4973 0.9872; 0.1603 0.7545 0.0005; 0.1592 0.7525 0.4948; 0.3323 0.9994 0.0053; 0.5007 0.2532 0.0014; 0.3357 0.9991 0.4861; 0.3298 0.1641 0.7389; 0.5050 0.4178 0.7427; 0.3372 0.6708 0.2434; 0.3323 0.4961 0.4907; 0.3336 0.6677 0.7502; 0.6694 0.0001 0.9962; 0.8311 0.4128 0.2482; 0.8332 0.7542 0.9941; 0.6688 0.6681 0.2485", "N": "0.9976 0.0011 0.1898; 0.1654 0.2349 0.1893; 0.9953 0.1673 0.4404; 0.1510 0.4142 0.4411; 0.9994 0.0059 0.6904; 0.1524 0.2546 0.6894; 0.9991 0.1716 0.9404; 0.1779 0.4097 0.9461; 0.9958 0.5102 0.1860; 0.1570 0.7567 0.2047; 0.9857 0.6586 0.4449; 0.1519 0.9255 0.4401; 0.9986 0.4996 0.7000; 0.1575 0.7554 0.6976; 0.9980 0.6667 0.9322; 0.1573 0.9265 0.9386; 0.3353 0.0002 0.2135; 0.5017 0.2444 0.2040; 0.3315 0.1809 0.4505; 0.5158 0.4123 0.4477; 0.3336 0.9874 0.6891; 0.5112 0.2432 0.6900; 0.3291 0.1681 0.9390; 0.4985 0.4239 0.9414; 0.3431 0.4915 0.2000; 0.5048 0.7628 0.1858; 0.3427 0.6735 0.4461; 0.5163 0.9113 0.4427; 0.3237 0.4955 0.6896; 0.5124 0.7510 0.6915; 0.3357 0.6621 0.9562; 0.4993 0.9075 0.9352; 0.6700 0.0003 0.1982; 0.8335 0.2382 0.1889; 0.6703 0.1628 0.4448; 0.8329 0.4129 0.4494; 0.6699 0.9995 0.6936; 0.8333 0.2502 0.6915; 0.6729 0.1704 0.9360; 0.8200 0.4098 0.9411; 0.6578 0.4946 0.1877; 0.8406 0.7586 0.1942; 0.6702 0.6651 0.4485; 0.8354 0.9165 0.4451; 0.6802 0.5073 0.6913; 0.8344 0.7544 0.6947; 0.6604 0.6614 0.9414; 0.8443 0.9253 0.9342"}}, "run_times": ["one phase's search with PET-MAD, and its r²SCAN+rVV10 relaxations in our DFT code, 3 runs (96 atoms): 135 to 154 s each on 4 vCPUs (AMD EPYC).", "one phase's search with PET-MAD, and its r²SCAN+rVV10 relaxations in our DFT code, 3 runs (96 atoms): 121 to 202 s each on 8 vCPUs (AMD EPYC).", "one route's r²SCAN+rVV10 relaxations and elastic bands in our DFT code, with starts and steps from PET-MAD (96 atoms): 731 s on 4 vCPUs (AMD EPYC).", "r²SCAN+rVV10 single points in our DFT code, with a search for lower electronic states and Bader charges (96 atoms): 854 s on 8 vCPUs (AMD EPYC).", "the phases, bands and saddle relaxed again in r²SCAN, in our DFT code, with steps from PET-MAD (96 atoms): 862 s on 4 vCPUs (AMD EPYC).", "r²SCAN single points in our DFT code, with a search for lower electronic states (96 atoms): 309 s on 8 vCPUs (AMD EPYC).", "the phases, bands and saddle relaxed again in PBEsol, in our DFT code, with steps from PET-MAD (96 atoms): 411 s on 4 vCPUs (AMD EPYC).", "PBEsol single points in our DFT code, with a search for lower electronic states (96 atoms): 75 s on 8 vCPUs (AMD EPYC).", "the phases, bands and saddle relaxed again in LDA, in our DFT code, with steps from PET-MAD (96 atoms): 545 s on 4 vCPUs (AMD EPYC).", "LDA single points in our DFT code, with a search for lower electronic states (96 atoms): 65 s on 8 vCPUs (AMD EPYC).", "HSE06 single points in our DFT code, with a search for lower electronic states (96 atoms): 57 s on one H200."]}